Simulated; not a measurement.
{"formula": "PtGe2", "space_group": "Pnnm", "property": "phonon-limited electrical resistivity", "method": {"name": "Harmonic phonons and their coupling to the electrons by linear response in r²SCAN, without spin–orbit coupling, and then the Boltzmann equation, whose result our own script scales to the converged plasma energy", "program": "dft", "known_error": "In our tests it gave 0.35 to 1.6 times the measured resistivities of 37 compounds, and typically 0.85 times."}, "notes": ["The mesh of phonons stands for a supercell 12 Å wide. The electrons' smearing of 0.4 eV, with which the phonons were calculated, can hide a weak charge-density wave. For the sums over the Fermi surface, the phonons and their coupling were interpolated onto a much denser mesh.", "The resistivity that is given without an axis is the inverse of the conductivity's mean over directions, the mean free path is a mean too, and the plasma energy a root mean square.", "Spin–orbit coupling is left out, which may matter with Pt.", "In our tests on 20 superconductors, λ in r²SCAN was typically 1.5 times the value inferred from experiment."], "caution": "The crystal's structure or ground state is in some doubt; see the notes after the results.", "structure": {"cell": {"a": 5.763, "b": 6.227, "c": 2.962}, "sites": [["Pt", "2a", 0, 0, 0], ["Ge", "4g", 0.168, 0.3732, 0]], "relaxed_in": "r²SCAN", "starting_structure": "a measured one from the Crystallography Open Database"}, "values": {"resistivity_300K_microohm_cm": 28, "resistivity_by_axis_300K_microohm_cm": {"a": 33, "b": 19, "c": 41}, "resistivity_rise_300K_percent_per_K": 0.36, "resistivity_77K_microohm_cm": 4.9, "resistivity_of_8nm_wire_along_best_of_three_axes_300K_microohm_cm": 31, "current_weighted_mean_free_path_300K_nm": 7.0, "drude_lifetime_300K_fs": 9.4, "electronic_thermal_conductivity_by_wiedemann_franz_300K_W_per_m_K": 27, "plasma_energy_eV": 4.3, "plasma_energy_by_axis_eV": {"a": 3.9, "b": 5.2, "c": 3.8}, "root_mean_square_fermi_speed_1e6_m_per_s": 0.62, "states_of_both_spins_at_fermi_level_per_eV_per_atom": 0.33, "electron_phonon_coupling_lambda": 0.45, "transport_electron_phonon_coupling": 0.45, "phonon_energy_below_which_half_of_the_transport_coupling_lies_meV": 12, "phonon_energy_below_which_half_of_the_resistivity_at_77K_lies_meV": 9.8}, "measured": ["Measured: resistivity 28.2 μΩ cm."], "ground_state": {"method": "r²SCAN", "program": "dft", "energy_above_hull_meV_per_atom": 16, "magnetic_order": "none"}, "notes_on_the_results": {"notes": ["In μΩ cm, the resistivity is 1207 times the transport coupling, λ_tr, over the square of the plasma energy in eV, times 0.97 for how fully 300 K excites the phonons, and times 0.98 for the rest: the current favours the states that scatter least, and the bands change within kT of the Fermi level. The rise with temperature and the value at 77 K are by Ziman's formula, which at 77 K lay 10 to 80% above the full Boltzmann equation in our tests.", "The wire is a square one along b, the best of three directions at right angles, whose walls scatter every electron diffusely. Wires in other directions may differ: in our two tests on cubic metals, they gave up to 7% more in NiAl, and about twice as much in ReO₃.", "The mean free path isn't scaled to the converged plasma energy, and its convergence with the mesh for the Fermi surface wasn't checked. With an eighth of the points on the mesh for the Fermi surface, the resistivity comes out 7% lower, and changes by up to 8% along single directions, and the wire's differs by under 1%. That is usually mostly the coarser mesh's own error, and no error bar. The full mesh's density of states is within 3% of the converged one. The phonons' own mesh wasn't refined. At q = (0, 0, 0.5), q = (0, 0.5, 0), q = (0.5, 0, 0) and q = (0.5, 0.5, 0.5) in the reciprocal axes of the cell that is given, where a distortion would double the primitive cell, the phonons are merely interpolated, so an instability there could be missed.", "The remaining notes are on the crystal's structure and ground state.", "Learned potentials relaxed some other structures of this formula and put them higher, and DFT didn't calculate them, so one may still be lower."]}, "run_times": {"this_property": ["r²SCAN single point, 2 runs (6 atoms): 5 s (90 k-points) and 24 s (882 k-points) on 4 vCPUs.", "r²SCAN relaxation (6 atoms, 360 k-points, 4 steps): 19 s on 4 vCPUs (Intel Xeon).", "r²SCAN DFPT electron–phonon coupling with its ground state, Boltzmann resistivity and Eliashberg equations (6 atoms, 324 k-points, 12-point q-mesh, 6,144-point fine k- and q-mesh): 25 min on 60 vCPUs (Intel Xeon).", "Together these used 25 vCPU-hours."]}}